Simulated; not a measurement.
{"formula": "La3YAl4", "space_group": "P4/mmm", "property": "orbital make-up of the electronic states", "method": {"name": "r²SCAN, with Löwdin's projections of the states", "program": "our DFT code", "known_error": "In our tests on 61 crystals, our DFT code and VASP agreed within 0.05 eV on a centre and 1 point on a share nine times in ten, but another choice of orbitals often changes a share by 10 to 60% of itself, and typically moves a centre by 0.1 eV, or by 0.3 for an early metal's d and 0.7 for a metal's p."}, "notes": ["Our DFT code projects the states on free atoms' orbitals, made orthogonal by Löwdin's method, and our own script averages over energy, so counts and shares are approximate.", "A shell's centre is the mean energy of the middle 80% of its filled states, over all its element's atoms, and its marks are the means around their 10% and 90% points. Its count includes its share of the bonds, so a formally empty shell has one too.", "Energies are from the Fermi level, and states are counted down to −12 eV, or −17 for La 5d, Y 4d and Al 3p. A shell may have gaps between its marks, so its centre is a mean and needn't be a level. Weight in a distant band can pull a mark far out, and the centre too.", "Densities of states are of both spins, and are converged to about 5%, except beside narrow peaks and in dips. Those at the Fermi level are averaged over about 0.1 eV, so beside a steep edge they take in its tail.", "The rest of the states lies in shells that aren't named, such as most elements' outer s, or in no orbital, as between the atoms. Most metals' empty p shells aren't projected on, so their neighbours' counts and shares take in part of that weight.", "The d shells of La and Y are wide enough to take in part of the neighbours' states, so their weight in the filled states and at the Fermi level can be too high.", "The f shell of La is empty in the free atom, so its count is mixed in from other states, and its weight in the filled states and at the Fermi level depends much on the projection."], "structure": {"cell": {"a": 3.752, "c": 15.119}, "sites": [["La", "1a", 0, 0, 0], ["La", "2g", 0, 0, 0.2577], ["Y", "1b", 0, 0, 0.5], ["Al", "2h", 0.5, 0.5, 0.1291], ["Al", "2h", 0.5, 0.5, 0.3918]], "relaxed_in": "r²SCAN", "starting_structure": "a calculated one from the Alexandria database"}, "values": {"filled_shells": {"La 5d": {"electrons_per_atom": 2.3, "centre_eV": -1.91, "lower_mark_eV": -4.9, "upper_mark_eV": -0.4}, "La 4f": {"electrons_per_atom": 0.2, "centre_eV": -1.05, "lower_mark_eV": -3.1, "upper_mark_eV": -0.2}, "Y 4d": {"electrons_per_atom": 2.2, "centre_eV": -2.08, "lower_mark_eV": -5.0, "upper_mark_eV": -0.5}, "Al 3p": {"electrons_per_atom": 2.0, "centre_eV": -1.69, "lower_mark_eV": -4.0, "upper_mark_eV": -0.5}}, "states_at_the_fermi_level_per_eV_per_atom": 0.29, "mean_states_per_eV_per_atom_in_ranges_from_the_fermi_level": {"−1.5 to 0 eV": 0.69, "−0.3 to 0 eV": 0.38, "0 to 0.3 eV": 0.33, "0 to 1.5 eV": 1.04}, "shares_at_the_fermi_level_percent": {"La 5d": 42, "Al 3p": 24, "Y 4d": 12, "La 4f": 8, "the rest": 13}, "states_at_the_fermi_level_per_eV_per_atom_of_its_element": {"La 5d": 0.33, "La 4f": 0.061, "Y 4d": 0.29, "Al 3p": 0.14}}, "ground_state": {"method": "r²SCAN", "program": "our DFT code", "energy_above_hull_meV_per_atom": 72, "magnetic_order": "none"}, "notes_on_the_results": {"notes": ["Within 1.5 eV of the Fermi level the density of states, per eV and atom and averaged over about 0.1 eV, is highest (1.73) at +0.85 eV. Within 1.5 eV of the Fermi level it is lowest (0.29) at the Fermi level."]}, "run_times": {"this_property": ["Our DFT code, r²SCAN single point with density of states (8 atoms, 300 k-points, 1,620-point k-mesh for the density of states): 14 s on 16 vCPUs (AMD EPYC)."]}}